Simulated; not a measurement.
{"formula": "Ni3Al", "space_group": "Pm-3m", "property": "the elastic constants, and the bulk, shear and Young's moduli", "method": {"name": "small strains, starting from the crystal as relaxed in r²SCAN+D4", "program": "our DFT code", "run_in": "r²SCAN+D4", "as_run": ["Our DFT code strained the relaxed crystal, in r²SCAN+D4."], "in_general": "The cell is strained slightly along each independent direction, its atoms are relaxed, and the elastic constants are read from the stresses, in the ground state's own method and magnetic order. The moduli are Hill's means for a dense polycrystal at 0 K. They say how a perfect crystal gives at first, and nothing of when it yields or breaks. Our DFT code, VASP or ABINIT gives the forces and stresses, and our own scripts fit the constants to them. Outside our DFT code they also relax the atoms, and they correct VASP's stress for its cutoff."}, "notes": ["Our DFT code strained the relaxed crystal, in r²SCAN+D4."], "structure": {"cell": {"a": 3.515}, "sites": [["Ni", "3c", 0, 0.5, 0.5], ["Al", "1a", 0, 0, 0]], "relaxed_in": "r²SCAN+D4", "starting_structure": "a calculated one from the Materials Project"}, "values": {"bulk_modulus_in_GPa": 209, "shear_modulus_in_GPa": 105, "Young's_modulus_in_GPa": 269}, "notes_on_the_results": {"notes": ["Elastic constants in GPa (atoms relaxed under strains of about 2%): C₁₁ = 283, C₁₂ = 171, C₄₄ = 159.", "A polycrystal, by Hill's mean: bulk modulus 209 GPa, shear modulus 105 GPa, Young's modulus 269 GPa, Poisson's ratio 0.29.", "A scan of these strained cells with the program dftd4 found no sharp step in D4."]}, "run_times": {"this_calculation": ["Our DFT code, r²SCAN+D4 relaxation in a fixed cell for the elastic constants, 3 runs (4 atoms, 21×21×21 k-mesh, spin-polarised, 1 step): 21 to 77 s each on 16 vCPUs (Intel Xeon), summing to 2.7 min.", "dftd4, D4 dispersion coefficients under strain (4 atoms): 1 s on 4 vCPUs (AMD EPYC).", "Together these used 44 vCPU-minutes."]}}